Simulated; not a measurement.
{"formula": "C16H16I2O14Zn2", "space_group": "C2", "property": "spin–orbit splittings at the band edges", "method": {"name": "r²SCAN with spin–orbit coupling", "program": "dft", "known_error": "In our tests on 11 semiconductors with no atom heavier than tellurium, r²SCAN's split-off energies were typically 5% under the measured ones (in Carrier and Wei, arXiv:cond-mat/0403409), while its gaps are usually too narrow, and its spin splittings have had only one test against measurement (Sakano et al., arXiv:1205.3005)."}, "notes": ["The bands, and so the gap, were made self-consistent with spin–orbit coupling, with no atom moved.", "Coordinates of k are in the reciprocal axes of the conventional cell.", "The remaining notes are on the crystal's structure and ground state.", "The gap in r²SCAN+rVV10 is typically 20 to 30% too narrow, by our tests."], "values": {"r²SCAN_gap_without_the_coupling_eV": 3.49, "r²SCAN_gap_with_the_coupling_eV": 3.41, "valence_top_at": "near k = (0.04, 0.04, −0.5)", "conduction_bottom_at": "near k = (0.33, 0.58, −0.25)", "valence_spin_splitting_meV": 4, "valence_spin_splitting_coefficient_α_eV_Å": 0.07, "conduction_spin_splitting_meV": 5, "conduction_spin_splitting_coefficient_α_eV_Å": "under 0.05"}, "structure": {"cell": {"a": 10.79, "b": 9.592, "c": 11.205, "beta": 98.89}, "sites": [["Zn", "2a", 0, 0.0063, 0], ["Zn", "2a", 0, 0.4265, 0], ["H", "4c", 0.0567, 0.8098, 0.3663], ["H", "4c", 0.1052, 0.1, 0.7731], ["H", "4c", 0.1141, 0.6718, 0.0384], ["H", "4c", 0.147, 0.3261, 0.8503], ["H", "4c", 0.1706, 0.5891, 0.1523], ["H", "4c", 0.1624, 0.1868, 0.6785], ["H", "4c", 0.1752, 0.0171, 0.3066], ["H", "4c", 0.2142, 0.455, 0.9213], ["C", "4c", 0.0268, 0.7453, 0.6463], ["C", "4c", 0.0452, 0.6505, 0.5568], ["C", "4c", 0.0835, 0.8517, 0.8486], ["C", "4c", 0.1126, 0.7583, 0.7518], ["C", "4c", 0.1522, 0.5667, 0.5763], ["C", "4c", 0.1756, 0.1978, 0.1273], ["C", "4c", 0.2214, 0.6775, 0.7673], ["C", "4c", 0.2407, 0.5805, 0.6797], ["O", "4c", 0.0127, 0.9575, 0.8209], ["O", "4c", 0.0956, 0.5969, 0.0924], ["O", "4c", 0.1076, 0.3019, 0.1313], ["O", "4c", 0.133, 0.4152, 0.8886], ["O", "4c", 0.1254, 0.8254, 0.9572], ["O", "4c", 0.1692, 0.1697, 0.764], ["O", "4c", 0.1621, 0.1032, 0.0469], ["I", "4c", 0.1813, 0.4178, 0.4461]], "relaxed_in": "r²SCAN+rVV10", "starting_structure": "a measured one from the Crystallography Open Database"}, "ground_state": {"method": "r²SCAN+rVV10", "program": "dft", "energy_above_hull_meV_per_atom": 155, "magnetic_order": "none"}, "notes_on_the_results": {"notes": ["Without the coupling, neither edge is a threefold level that lies clear of the other bands, so no split-off energy is given.", "Spins at the valence edge: the band's two branches lie 3.9 meV apart. The edge lies 0.037 Å⁻¹ from the zone-boundary point k = (0, 0, 0.5), where time reversal makes them meet, and under 1 meV higher than the band there. Near that point they part by 2αk, with a linear coefficient α of 0.07 eV Å along [0 1 0], under 0.05 roughly along [3 0 2], and next to nothing at right angles to both. The spins keep mostly to one axis, along [0 1 0]. Their component along it makes up 92% of their squared length, with each direction of k weighted by its splitting squared. Rashba's pattern makes up 4% of the spins' squared length, with the same weights.", "Spins at the conduction edge: the band's two branches lie 4.6 meV apart. The edge lies 0.169 Å⁻¹ from the zone-boundary point k = (0.5, 0.5, −0.5), where time reversal makes them meet, and 3.9 meV lower than the band there. Near that point they have no splitting that is linear in k, or one with a coefficient under 0.05 eV Å. The fit gives about 0.033, which is too small to be resolved here."]}, "run_times": {"this_property": ["r²SCAN single point (50 atoms, 16 k-points): 30 s on 4 vCPUs (AMD EPYC).", "r²SCAN single point (50 atoms, 75 k-points): 32 s on 16 vCPUs (AMD EPYC).", "r²SCAN single point with band energies, 2 runs (50 atoms, 16 k-points): 25 s (bands at 28 k-points) and 41 s (bands at 55 k-points) on 16 vCPUs (AMD EPYC).", "r²SCAN+SOC single point with band energies (50 atoms, 16 k-points, with a search for the band edges over many further k-points): 2.6 min on 16 vCPUs (AMD EPYC).", "Together these used 69 vCPU-minutes."]}}